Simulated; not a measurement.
{"formula": "BaCa2Mg9", "space_group": "R-3m", "property": "surface energy and work function", "of": {"face": "(0 0 0 1)", "terminations": ["BaMg2, with 3 Mg at 2.55 Å beneath it as cut", "3 Mg, with Ca at 1.81 Å beneath it as cut"]}, "method": {"name": "r²SCAN on a slab", "program": "dft", "known_error": "In our r²SCAN tests, work functions were 0.2 eV too low on average and up to 0.7 (37 faces of 16 crystals), and five elements' mean surface energies within 21% of measurement; compounds' are untested."}, "notes": ["The surface stress is rough: in our test on one face of a metal, it went from 0.8 to 1.9 N/m with the mesh and the thickness.", "The cut breaks 17.5 Ba–Mg (4.05 Å), 17.5 Mg–Mg (3.13 Å) and 2.9 Ba–Ca (4.37 Å) bonds per nm², for the two new faces together.", "The slab's two sides differ, so its energy and stress are their means, and any pair of numbers is in the order of the terminations.", "The slab is bare and stoichiometric. A learned potential (PET-OMat) chose its cut and starting positions, from which r²SCAN relaxed it, with its middle held. A reconstruction may have been missed, and no other thickness was tried."], "values": {"mean_surface_energy_J_per_m2": 0.68, "work_function_eV": [3.34, 3.79], "mean_tensile_surface_stress_averaged_over_directions_N_per_m": 0.4, "outer_atoms_move_out_from_slab_middle_A": [{"Mg": -0.03, "Ba": -0.14}, {"Mg": -0.04}]}, "structure": {"cell": {"a": 6.287, "c": 30.186}, "sites": [["Ba", "3a", 0, 0, 0], ["Ca", "6c", 0, 0, 0.1446], ["Mg", "3b", 0, 0, 0.5], ["Mg", "6c", 0, 0, 0.3338], ["Mg", "18h", 0.165, 0.835, 0.2488]], "relaxed_in": "r²SCAN", "starting_structure": "a calculated one from the Alexandria database", "slab": {"atoms": 24, "thickness_A": 20.1, "surface_cell": {"a": 6.29, "b": 6.29, "gamma": 120.0}}}, "ground_state": {"method": "r²SCAN", "program": "dft", "energy_above_hull_meV_per_atom": 6, "magnetic_order": "none"}, "notes_on_the_results": {"notes": ["Another cut of this face gives 0.78 J/m², as the mean of its two sides."]}, "run_times": {"this_property": ["The learned potential PET-OMat, first guess at the structure, which DFT may not use (12 atoms): 12 s on 4 vCPUs (AMD EPYC).", "The learned potential PET-OMat, screening and relaxations of candidate slabs, 4 runs (at most 112 atoms): from 37 s (1 face) to 4.0 min (12 faces) on 16 vCPUs, summing to 6.0 min.", "r²SCAN relaxation in a fixed cell, 6 runs (cell with vacuum, 4 steps): from 21 s (24 atoms, 36 k-points) to 2.0 min (48 atoms, 12 k-points) on 16 vCPUs, summing to 7.0 min.", "r²SCAN single point, 10 runs: from 10 s (12 atoms, 567 k-points) to 3.7 min (48 atoms, 30 k-points, cell with vacuum) on 16 vCPUs, summing to 11 min.", "Together these used 6.4 vCPU-hours.", "These runs were for 6 cuts of its faces together."]}}